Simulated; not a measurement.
{"title": "HF splitting its H–F bond, from starts over Y and O, on fluorinated bixbyite Y₂O₃(111), with 9.3 F per nm²", "sort": "an etchant's dissociation", "process": "chemical etching, by neutral molecules or atoms in a vacuum, with no ions, light or solvent", "equation": "the surface + HF(g) → F (on 1 Y) + H (on 1 O)", "notation": "A star marks an atom that is bound to the rest of the solid, a dot a dangling bond, and (g) one molecule or atom in the gas.", "surface": "fluorinated bixbyite Y₂O₃(111), with 9.3 F per nm².", "molecules": ["HF, hydrogen fluoride"], "series": [{"series": "A molecule parts over two of the surface's atoms (the proton's relay: none; the surface: fluorinated bixbyite Y₂O₃(111), with 9.3 F per nm²; the atoms to which its halves are drawn: Y and O)", "what_changes": "the etchant", "here": "HF"}, {"series": "A molecule parts over two of the surface's atoms (the etchant: HF; the proton's relay: none; the atoms to which its halves are drawn: a cation and O)", "what_changes": "the surface and its site", "here": "fluorinated bixbyite Y₂O₃(111), with 9.3 F per nm²; Y and O"}], "method": {"slab": "The slab was cut from the bulk crystal, with 3 trilayers, of which the lowest is held. Some of the top layer's O were each exchanged for two F, at places that were sought with the learned potential PET-MAD and ranked in r²SCAN+rVV10. That layer is a disordered oxyfluoride, with one F in six below the plane of its Y, and one in the next trilayer. Its back is bare and relaxed. For this record DFT relaxed all but the 40 held atoms of the slab's 129 (Y₄₈O₆₃F₁₈), in a periodic cell of 14.97 by 14.97 Å at 120° (1.94 nm²) that is 25 Å high.", "dft": "Plane-wave PAW DFT, with a cutoff of 570 eV (around which the plane waves fade out), the Γ point alone, Gaussian smearing of 0.01 eV and a dipole correction. Each gas is one molecule in a box, at the same cutoff. Structures were converged on r²SCAN+rVV10's own forces, to 0.03 eV/Å unless a doubt says otherwise, by our optimiser, in which a learned potential only chooses the next point. Each energy is then a single point with a search for lower electronic states, magnetic ones included. The values in HSE06-D3(BJ), rev-vdW-DF2, RPBE and ωB97M-V are such single points on r²SCAN+rVV10's structures, and not those methods' own minima or saddles. RPBE has no dispersion term, so can put a state that dispersion binds, as it does a large adsorbed molecule, far too high.", "search": "Paths were searched with the potential PET-MAD (PET-MAD-S 1.6, learned from r²SCAN without spin), with D3(BJ) added. From 1 choice of reacting atoms it relaxed 95 poses with the bonds half made, tried to climb from 2 of them to saddles, and drove the bonds from 10 other starts, and found 11 paths, repeats included. One of the lowest paths was then tried in DFT. A lower path, or another reaction altogether, may exist. Any barrier between the gas and the path's start wasn't searched for in DFT. Beside those counts, a second search from 21 new starts, with another learned potential, offered DFT no further path. DFT also relaxed an adsorbed form that an earlier search had met on this surface, for this step or another. That gave the adsorbed complex.", "zero_point_terms": "They are harmonic, from the vibrations of 11 atoms at and around the reacting bonds, with all the others held."}, "known_errors": ["This sort of step hasn't been checked against measurements. Where 17 saddles from the same search were set against experiments, mostly for small molecules on silicon and metals, r²SCAN+rVV10's energy from the gas was off by 0.38 eV on average (70% of their mean size), and too low in 16.", "In a random 44 steps with a whole barrier, a harder search from another seed moved that by a mean 0.04 eV (3%), and lowered no highest saddle by over 0.05 eV, but in two it found only a barrier 0.3 or 0.5 eV (5 or 48%) higher. Of eight with a partial or stray path, it lowered one by 1.05 eV (75% of those barriers' mean). Of 11 with no barrier, it gave a saddle in one. ", "Energies are electronic ones, extrapolated to no smearing, with no zero-point, thermal or entropy terms and no spin–orbit coupling. They hold for this slab and coverage, and the slab's size wasn't varied for this case."], "doubts": ["Some of these results are doubtful; see the notes after them."], "reacting_bonds": {"mechanism_searched": "The molecule's F is drawn towards Y, but may end elsewhere. Its H is drawn towards O, but may end elsewhere.", "site_and_mechanism": "over two bonded atoms", "bonds_to_break": ["F130–H131"], "pairs_that_the_search_drew_together": ["Y105–F130", "O119–H131"]}, "outcome": "No barrier was found along this path. DFT followed it downhill to the reacted state. It starts 0.21 eV below the reactants apart, with the gas's nearest atom 2.7 Å from one of the surface's. The gas can also stay whole, as the adsorbed complex, and the barrier from that is unknown.", "values": [{"quantity": "barrier from the path's start to its end", "definition": "No saddle was found, in r²SCAN+rVV10. The other methods didn't test that.", "eV": {"r²SCAN+rVV10": 0.0}}, {"quantity": "adsorption energy", "definition": "The energy of the adsorbed complex less that of the reactants apart. It's negative where the gas binds, before it reacts. Only places near the reacting sites were searched.", "eV": {"r²SCAN+rVV10": -0.84, "HSE06-D3(BJ)": -0.76, "rev-vdW-DF2": -0.72, "RPBE": -0.4, "ωB97M-V": -0.74}, "agreement": "The slab's 4 methods with dispersion agree on the sign, and span 0.12 eV, or 14% of r²SCAN+rVV10's value. RPBE, without dispersion, has the same sign as r²SCAN+rVV10.", "zero_point_term_to_add_eV": {"r²SCAN+rVV10": 0.07}}, {"quantity": "reaction energy", "definition": "The energy of the path's end less that of the reactants apart. It's negative where the step releases energy. The product is the minimum in which this path ends, and may not be the lowest.", "eV": {"r²SCAN+rVV10": -1.63, "HSE06-D3(BJ)": -1.52, "rev-vdW-DF2": -1.41, "RPBE": -1.0, "ωB97M-V": -1.58}, "agreement": "The slab's 4 methods with dispersion agree on the sign, and span 0.22 eV, or 13% of r²SCAN+rVV10's value. RPBE, without dispersion, has the same sign as r²SCAN+rVV10.", "zero_point_term_to_add_eV": {"r²SCAN+rVV10": 0.1}}], "notes": ["A separate search over sites and conformers found no product of this equation alone that lies more than 0.05 eV below this path's."], "states": {"about": "All of these are r²SCAN+rVV10's, unless a key names another method. An atom's number is its place in the cell, and a bonded neighbour is any atom within about 1.3 times the sum of the covalent radii, which at a saddle can be a mere contact. Energies count from the surface before the step, with any arriving gas far away. Stiff vibrations are the harmonic ones above 1300 cm⁻¹, of the atoms around the reacting bonds alone. A slab's gap and edges are those of the whole thin slab at its k-points, surface states and underside included, so they aren't the material's own. Where a molecule has no bound empty level, its LUMO is a state of its box. The dipole is the whole cell's, and is positive where its positive end is on top.", "in_order": [{"state": "the surface before the step", "is": "a minimum", "bonded_neighbours_Å": {"Y105": "O86 2.20, O119 2.22, O81 2.28, O89 2.33, F116 2.29, F122 2.38", "O119": "Y100 2.16, Y98 2.21, Y105 2.22"}, "bader_charges_e": {"Y105": 2.28, "O119": -1.43}, "gap_eV": {"r²SCAN+rVV10": 3.58, "HSE06-D3(BJ)": 4.45}, "band_edges_from_the_vacuum_eV": {"r²SCAN+rVV10": {"highest_filled": -5.61, "lowest_empty": -2.03}, "HSE06-D3(BJ)": {"highest_filled": -6.28, "lowest_empty": -1.83}}, "dipole_e_Å": 0.11}, {"state": "the arriving gas", "is": "a molecule of HF", "lengths_Å": {"F130–H131": 0.92}, "stiff_vibrations_per_cm": [4095], "bonded_neighbours_Å": {"F130": "H131 0.92", "H131": "F130 0.92"}, "bader_charges_e": {"F130": -0.72, "H131": 0.72}, "homo_lumo_gap_eV": {"r²SCAN+rVV10": 9.73, "HSE06-D3(BJ)": 10.74}}, {"state": "the adsorbed complex", "is": "a minimum off the path, the lowest that was found with the gas whole, which may lie at another site", "energy_eV": -0.84, "lengths_Å": {"F130–H131": 1.01, "F130–Y107": 2.37, "H131–F116": 1.32}, "stiff_vibrations_per_cm": [2422], "bonded_neighbours_Å": {"Y107": "O109 2.17, O78 2.19, O111 2.19, O89 2.33, F130 2.37, F129 2.43, F125 2.60", "F116": "Y105 2.35, Y93 2.45", "F130": "H131 1.01, Y107 2.37", "H131": "F130 1.01"}, "bader_charges_e": {"Y107": 2.25, "F116": -0.82, "F130": -0.79, "H131": 0.74, "sum over the atoms from the gas": -0.05}, "gap_eV": {"r²SCAN+rVV10": 3.59, "HSE06-D3(BJ)": 4.46}, "dipole_e_Å": -0.05, "other_bonds_since_the_reactants": "Y107–F130 formed, and Y107–F116 parted"}, {"state": "the path's start", "is": "no minimum, but the point from which DFT's free relaxation began, as the potential's search placed it", "energy_eV": -0.21, "lengths_Å": {"F130–H131": 0.93, "Y105–F130": 4.09, "O119–H131": 2.7}}, {"state": "the path's end", "is": "a minimum", "energy_eV": -1.63, "lengths_Å": {"F130–H131": 1.7, "Y105–F130": 2.08, "O119–H131": 0.98}, "stiff_vibrations_per_cm": [3421], "bonded_neighbours_Å": {"Y105": "F130 2.08, F116 2.31, F122 2.39, O86 2.25, O89 2.29, O81 2.38, O119 2.63", "O119": "H131 0.98, Y100 2.25, Y98 2.29, Y105 2.63", "F130": "Y105 2.08", "H131": "O119 0.98"}, "bader_charges_e": {"Y105": 2.29, "O119": -1.4, "F130": -0.79, "H131": 0.64, "sum over the atoms from the gas": -0.16}, "gap_eV": {"r²SCAN+rVV10": 3.57, "HSE06-D3(BJ)": 4.44}, "dipole_e_Å": -0.24}]}, "structures": {"about": "Positions in Å of the reacting groups and the atoms that hold them, with the vacuum along +z. The minima and saddles are r²SCAN+rVV10's. The slab is periodic in its plane, so two bonded atoms may be printed a cell apart.", "the path's start": "O81 1.92 1.21 12.15; O86 0.19 4.27 12.29; O89 3.56 4.27 12.37; Y98 -1.71 3.15 12.92; Y100 0.02 0.13 12.94; Y105 1.77 3.15 13.34; F116 3.64 2.12 14.18; O119 -0.07 2.05 13.98; F122 1.85 5.35 14.21; F130 0.88 2.72 17.31; H131 0.35 2.37 16.63", "the path's end": "O81 1.87 1.18 12.21; O86 0.16 4.21 12.36; O89 3.58 4.29 12.40; Y98 -1.78 3.17 12.87; Y100 0.01 0.02 12.87; Y105 1.85 3.21 13.45; F116 3.75 2.06 14.09; O119 -0.33 1.89 14.09; F122 1.85 5.50 14.13; F130 1.43 3.03 15.49; H131 0.09 2.16 14.93"}, "notes_on_the_results": {"doubts": ["The ending has many forms. This is the lowest that a search found in this cell, and an adsorbate may bring about a lower one. The slab's highest filled level lies in its lower half, about 0.6 eV inside the upper half's gap. The slab's lowest empty level lies in its lower half, about 0.6 eV inside the upper half's gap."]}, "run_times": ["search for the step's paths with the learned potential PET-MAD and D3(BJ) (131 atoms): 1,551 s on 16 vCPUs (AMD EPYC).", "starts for a second search with the learned potential PET-MAD and D3(BJ) (131 atoms): 394 s on 8 vCPUs (AMD EPYC).", "searches for saddles and their ends with a learned potential, and not DFT (131 atoms): 21 s on one shared H100.", "r²SCAN+rVV10 relaxation, with the learned potential PET-MAD choosing the steps, 7 runs (129 to 131 atoms): 66 to 176 s each on 16 vCPUs (AMD EPYC, Intel Xeon).", "r²SCAN+rVV10 single point, with a search for lower electronic states, 9 runs (129 to 131 atoms): 114 to 408 s each on 16 vCPUs (AMD EPYC, Intel Xeon).", "r²SCAN+rVV10 relaxation of a molecule in the DFT code, with the learned potential PET-MAD choosing the steps (2 atoms): 11 s on 8 vCPUs (AMD EPYC).", "r²SCAN+rVV10 single point of a molecule in the DFT code, with a search for lower electronic states (2 atoms): 17 s on 8 vCPUs (AMD EPYC).", "r²SCAN+rVV10 search for saddles and their ends in the DFT code, with the learned potential PET-MAD choosing the steps (131 atoms): 225 s on 16 vCPUs (AMD EPYC).", "search for the lowest product with the learned potential PET-MAD and D3(BJ) (131 atoms): 324 s on 16 vCPUs (AMD EPYC).", "rev-vdW-DF2 single point of a molecule in the DFT code, with a search for lower electronic states (2 atoms): 9 s on 8 vCPUs (AMD EPYC).", "RPBE single point of a molecule in the DFT code, with a search for lower electronic states (2 atoms): 6 s on 8 vCPUs (AMD EPYC).", "HSE06-D3(BJ) single point of a molecule in the DFT code, with a search for lower electronic states (2 atoms): 12 s on 8 vCPUs (AMD EPYC).", "ωB97M-V single point of a molecule in the DFT code, with a search for lower electronic states (2 atoms): 30 s on 8 vCPUs (AMD EPYC).", "rev-vdW-DF2 single point, with a search for lower electronic states (129 atoms): 111 s on 16 vCPUs (AMD EPYC).", "RPBE single point, with a search for lower electronic states (129 atoms): 95 s on 16 vCPUs (AMD EPYC).", "HSE06-D3(BJ) single point, with a search for lower electronic states (129 atoms): 485 s on 16 vCPUs (AMD EPYC).", "ωB97M-V single point, with a search for lower electronic states (129 atoms): 2,711 s on 16 vCPUs (AMD EPYC).", "rev-vdW-DF2 single points on 2 structures in the DFT code, with a search for lower electronic states (131 atoms): 299 s on 16 vCPUs (AMD EPYC 9755).", "RPBE single points on 2 structures in the DFT code, with a search for lower electronic states (131 atoms): 232 s on 16 vCPUs (AMD EPYC 9755).", "HSE06-D3(BJ) single points on 2 structures in the DFT code, with a search for lower electronic states (131 atoms): 42 s on one H100.", "ωB97M-V single points on 2 structures in the DFT code, with a search for lower electronic states (131 atoms): 122 s on one H100.", "r²SCAN+rVV10 force constants by finite differences in the DFT code, 3 runs (129 to 131 atoms): 710 to 2,253 s each on 16 vCPUs (AMD EPYC, AMD EPYC 9755, Intel Xeon).", "r²SCAN+rVV10 force constants by finite differences in the DFT code (2 atoms): 25 s on 8 vCPUs (AMD EPYC)."]}